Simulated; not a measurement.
{"formula": "Ba2CuTeO6", "space_group": "I4/mmm", "property": "a calculation that gave no result", "of": {"calculation": "magnetocrystalline anisotropy", "settings": {"functional": "r2SCAN", "self-consistent": false}}, "method": {"name": "magnetocrystalline anisotropy, for the crystal as relaxed in r²SCAN", "program": "dft"}, "notes": ["The remaining notes are on the crystal's structure and ground state.", "A real form can lie above another if it is made at high pressure or temperature. DFT can also misrank two forms, as r²SCAN puts rutile above anatase, and hcp Co above bcc.", "r²SCAN can choose the wrong magnetic order, or give one to a crystal that really has none."], "caution": "The crystal's structure or ground state is in some doubt; see the notes after the results.", "structure": {"cell": {"a": 5.588, "c": 8.729}, "sites": [["Ba", "4d", 0, 0.5, 0.25], ["Cu", "2a", 0, 0, 0], ["Te", "2b", 0, 0, 0.5], ["O", "4e", 0, 0, 0.2813], ["O", "8h", 0.2524, 0.2524, 0]], "relaxed_in": "r²SCAN", "starting_structure": "a measured one from the Crystallography Open Database"}, "ground_state": {"method": "r²SCAN", "program": "dft", "energy_above_hull_meV_per_atom": 7, "magnetic_order": "antiferromagnetic"}, "notes_on_the_results": {"notes": ["The anisotropy is not settled, since second variation couldn't be solved, and self-consistent runs alone aren't made for an order of so low a symmetry. The finest k-mesh has 32 points, with a smearing of 0.05 eV.", "The remaining notes are on the crystal's structure and ground state.", "The crystal's relaxation began in space group I4/m with 10 atoms in the primitive cell, and ended within 0.03 Å of the higher symmetry of space group I4/mmm.", "The crystal lies 7 meV per atom above another structure of this formula, one from the Materials Project in space group P-1.", "Without a U, the gap in r²SCAN of a compound with moments on an open d shell can be several times too narrow."]}, "run_times": {"this_calculation": ["r²SCAN single point with force-theorem magnetic anisotropy, stopped by an error (20 atoms, 32 k-points, spin-polarised): 30 s on 16 vCPUs (AMD EPYC).", "r²SCAN single point (20 atoms, 32 k-points, spin-polarised): 37 s on 4 vCPUs (AMD EPYC).", "pymatgen, Ewald sums of magnetic dipoles: 1 s on 4 vCPUs (AMD EPYC).", "Together these used 11 vCPU-minutes."]}}